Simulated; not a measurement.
{"formula": "TiNiGa", "space_group": "P-6m2", "property": "relaxed structure and formation energy", "method": {"name": "r²SCAN", "program": "dft", "known_error": "On magnetic metals in our tests, it missed measured formation enthalpies by 0.08 eV per atom and volumes by 2% on average. Its competing phases and elements may have used any of our builds. Put on one zero, their energies agreed within 0.13 meV per atom in nine of ten, but about one magnetic run in fifty ended in another state."}, "notes": ["A learned potential took the relaxation's first steps, and DFT finished it. No distortion of lower symmetry was looked for, except any that an order of spins or orbitals brings, so the crystal may be unstable against one.", "The hull is built from a list of measured and predicted phases of these elements, in the same method. Most of those were relaxed by a learned potential and then loosely by DFT, which in a few left the potential's cell as it was.", "In our tests the cohesive energies of 22 transition metals missed by 0.4 eV per atom on average, and a compound carries its elements' errors in proportion.", "The states at the Fermi level are averaged over about 0.1 eV.", "The formation energy is relative to ω-Ti (lower in r²SCAN than its usual form), ferromagnetic fcc Ni and α-Ga.", "r²SCAN can give a metal moments that are too large, or that the real one lacks, and can choose the wrong order."], "structure": {"cell": {"a": 4.119, "c": 2.811}, "sites": [["Ti", "1a", 0, 0, 0], ["Ni", "1d", "1/3", "2/3", 0.5], ["Ga", "1f", "2/3", "1/3", 0.5]], "relaxed_in": "r²SCAN", "before_relaxation": {"source": "a calculated one from the Alexandria database", "space_group": "P-6m2", "cell": {"a": 4.165, "c": 2.804}, "sites": [["Ti", "1a", 0, 0, 0], ["Ni", "1d", "1/3", "2/3", 0.5], ["Ga", "1f", "2/3", "1/3", 0.5]]}}, "values": {"formation_energy_eV_per_atom": -0.511, "energy_above_hull_meV_per_atom": 69, "cohesive_energy_eV_per_atom": 4.57, "band_gap_eV": 0.0, "states_at_fermi_level_per_eV_per_atom": 0.48, "unenhanced_sommerfeld_coefficient_mJ_per_K2_per_mol_of_atoms": 1.12, "density_g_per_cm3": 7.09, "volume_Å3_per_atom": 13.77, "magnetic_order": "ferromagnetic", "kind_of_order_is_decided_in_this_method": true, "net_moment_μB_per_formula_unit": 0.88, "dimensions_of_bonding": 3, "is_polar": false, "nearest_neighbours_Å": {"Ni–Ga": 2.38, "Ti–Ni": 2.76}, "neighbours": {"Ti": "6 Ni at 2.76 Å, 6 Ga at 2.76 Å and 2 Ti at 2.81 Å", "Ni": "3 Ga at 2.38 Å, 6 Ti at 2.76 Å and 2 Ni at 2.81 Å", "Ga": "3 Ni at 2.38 Å, 6 Ti at 2.76 Å and 2 Ga at 2.81 Å"}, "lowest_mixture_of_other_formulas": [{"formula": "Ni2TiGa", "space_group": "Fm-3m", "share_of_atoms": 0.667, "formation_energy_eV_per_atom": -0.555, "structure_is_from": "the Materials Project"}, {"formula": "TiGa", "space_group": "P4/mmm", "share_of_atoms": 0.333, "formation_energy_eV_per_atom": -0.527, "structure_is_from": "the Materials Project"}], "energy_above_that_mixture_meV_per_atom": 35}, "measured": ["Measured on TiGaNi (P-62m): volume 14.08 Å³/atom (diffraction)."], "notes_on_the_results": {"notes": ["The crystal lies 69 meV per atom above another structure of this formula, a measured one (COD 1522447) in space group P-62m. That structure has a formation energy of −0.580 eV per atom and 13.6 Å³ per atom, and is listed with 9 atoms in its primitive cell. On its own mesh of k-points, that structure's gap is zero in r²SCAN."]}, "run_times": {"relaxation_and_ground_state": ["The learned potential PET-OMat, first guess at the structure, which DFT may not use (3 atoms): 6 s on 4 vCPUs (AMD EPYC).", "r²SCAN single point, 11 runs: from 7 s (3 atoms, 1,053 k-points, light settings) to 53 s (6 atoms, 650 k-points, spin-polarised, light settings) on 4 vCPUs (Intel Xeon), summing to 3.2 min.", "r²SCAN single point, 3 runs (spin-polarised): from 12 s (6 atoms, 700 k-points, light settings) to 52 s (6 atoms, 3,072 k-points) on 16 vCPUs (Intel Xeon), summing to 80 s.", "r²SCAN relaxation (3 atoms, 1,134 k-points, spin-polarised, 5 steps): 21 s on 4 vCPUs (Intel Xeon).", "r²SCAN relaxation (3 atoms, 6,144 k-points, spin-polarised, 5 steps): 17 s on 16 vCPUs (Intel Xeon).", "r²SCAN single point with band energies (3 atoms, 6,144 k-points, bands at 378 k-points, spin-polarised): 58 s on 4 vCPUs (Intel Xeon).", "Together these used 44 vCPU-minutes."]}}